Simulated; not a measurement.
{"formula": "YZrZn2", "space_group": "P4/mmm", "property": "relaxed structure and formation energy", "method": {"name": "r²SCAN", "program": "dft", "known_error": "On alloys and other crystals with few anions or none in our tests, it missed measured formation enthalpies by 0.05 eV per atom and volumes by 1.5% on average. Its competing phases and elements may have used any of our builds. Put on one zero, their energies agreed within 0.13 meV per atom in nine of ten, but about one magnetic run in fifty ended in another state."}, "notes": ["A learned potential took the relaxation's first steps, and DFT finished it. No distortion of lower symmetry was looked for, except any that an order of spins or orbitals brings, so the crystal may be unstable against one.", "The hull is built from a list of measured and predicted phases of these elements, in the same method. Most of those were relaxed by a learned potential and then loosely by DFT, which in a few left the potential's cell as it was.", "In our tests the cohesive energies of 22 transition metals missed by 0.4 eV per atom on average, and a compound carries its elements' errors in proportion.", "The states at the Fermi level are averaged over about 0.1 eV.", "The formation energy is relative to hcp Y (ferromagnetic in r²SCAN, unlike the real metal; the moments lower that metal by about 40 meV per Y atom), ω-Zr (lower in r²SCAN than its usual form) and hcp Zn.", "Our list of phases has no other structure of this formula, so none was compared."], "caution": "Some of these results are doubtful; see the notes after them.", "values": {"formation_energy_eV_per_atom": -0.323, "energy_above_hull_meV_per_atom": 31, "cohesive_energy_eV_per_atom": 3.51, "band_gap_eV": 0.0, "states_at_fermi_level_per_eV_per_atom": 0.66, "unenhanced_sommerfeld_coefficient_mJ_per_K2_per_mol_of_atoms": 1.55, "density_g_per_cm3": 6.35, "volume_Å3_per_atom": 20.33, "magnetic_order": "antiferromagnetic", "kind_of_order_is_decided_in_this_method": false, "net_moment_μB_per_formula_unit": 0.0, "dimensions_of_bonding": 3, "is_polar": false, "nearest_neighbours_Å": {"Zr–Zn": 2.89, "Y–Zn": 3.08}, "neighbours": {"Y": "8 Zn at 3.08 Å, 4 Y at 3.44 Å and 2 Zr at 3.44 Å", "Zr": "8 Zn at 2.89 Å, 4 Zr at 3.44 Å and 2 Y at 3.44 Å", "Zn": "4 Zr at 2.89 Å, 4 Y at 3.08 Å and 1 Zn at 3.11 Å"}, "lowest_mixture_of_other_formulas": [{"formula": "YZn", "space_group": "Pm-3m", "share_of_atoms": 0.5, "formation_energy_eV_per_atom": -0.385, "structure_is_from": "the Materials Project"}, {"formula": "ZrZn", "space_group": "Pm-3m", "share_of_atoms": 0.5, "formation_energy_eV_per_atom": -0.322, "structure_is_from": "the Materials Project"}], "energy_above_that_mixture_meV_per_atom": 31}, "structure": {"cell": {"a": 3.438, "c": 6.879}, "sites": [["Y", "1a", 0, 0, 0], ["Zr", "1b", 0, 0, 0.5], ["Zn", "2h", 0.5, 0.5, 0.274]], "relaxed_in": "r²SCAN", "before_relaxation": {"source": "a calculated one from the Alexandria database", "space_group": "P4/mmm", "cell": {"a": 3.469, "c": 6.853}, "sites": [["Y", "1a", 0, 0, 0], ["Zr", "1b", 0, 0, 0.5], ["Zn", "2h", 0.5, 0.5, 0.2741]]}}, "notes_on_the_results": {"notes": ["The magnetic order is undecided, since the lowest states are too close to rank with confidence. DFT often gives a metal weak moments that the real one lacks, so this one's may not be real.", "In its magnetic order, a distortion strains the crystal by up to 0.2%, which is averaged out in the structure that is given."]}, "run_times": {"relaxation_and_ground_state": ["The learned potential PET-MAD, first guess at the structure, which DFT may not use (4 atoms): 11 s on 4 vCPUs (Intel Xeon).", "r²SCAN single point, 13 runs: from 5 s (4 atoms, 384 k-points, light settings) to 22 s (8 atoms, 192 k-points, spin-polarised, light settings) on 4 vCPUs (AMD EPYC), summing to 2.7 min.", "r²SCAN single point (8 atoms, 1,280 k-points, spin-polarised): 34 s on 16 vCPUs (AMD EPYC).", "r²SCAN relaxation (4 atoms, 486 k-points, spin-polarised, 4 steps): 27 s on 4 vCPUs (AMD EPYC).", "r²SCAN relaxation, 3 runs: from 11 s (4 atoms, 2,560 k-points, spin-polarised, 4 steps) to 36 s (8 atoms, 1,280 k-points, spin-polarised, 4 steps) on 16 vCPUs (AMD EPYC), summing to 60 s.", "r²SCAN single point with band energies (8 atoms, 1,280 k-points, bands at 254 k-points, spin-polarised): 34 s on 16 vCPUs (AMD EPYC).", "Together these used 47 vCPU-minutes."]}}